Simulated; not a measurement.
{"material": "amorphous SiO₂/largely crystalline HfO₂ with an oxide layer of 75% Be and 25% Sc", "family": "dipole layers between amorphous silica and largely crystalline hafnia", "design": {"dopant": "Sc", "codopant": "Be", "share": 75}, "added_cations_1e14_per_cm2": {"Be": 5.44, "Sc": 1.81}, "method": "Learned potentials made this structure. NEP89 quenched the two films, and PET-MAD relaxed them, and then, with every mass set to 25 u, melted the middle of the stack at 5000 K, held it at 3200 K for 4.5 ps, cooled it to 1400 K in 9 ps and then to 100 K, and relaxed it. r²SCAN at 500 eV (PAW, Γ point, dipole correction) then relaxed it for up to 12 steps, towards 0.12 eV/Å. Atoms tagged 0 stayed where the potentials put them, and those tagged 2 moved as one body. The undoped stacks' and crystalline oxides' values were calculated beforehand in the DFT code, with the same PAW files. A threshold shift is the vacuum step of a blank, which is the same stack with a layer of HfO₂, less this stack's.", "check_against_measurements": "This method missed its check: for six elements, differences between mean shifts were 0.32 V off, where 0.25 was allowed and predicting no change gives 0.44. That supports a large change's direction, and not its size. The other quantities are unchecked. No measured shift was compared for Be. Measured with Sc alone, in other stacks: −0.05 V for a whole film of its oxide, with fixed charge taken out (Adachi et al., ECS Transactions 11(4), 157, 2007).", "limits": "There is no silicon channel, gate metal or fixed charge, and the layer was put at the interface by hand. The potentials have no explicit long-range electrostatics. PET-MAD's energies favour large dipoles more than r²SCAN's do, so it probably exaggerates differences between layers. The slab's free faces can set its gap. The melt's height is fixed by an assumed volume for each oxide, which the added thickness mostly repeats.", "note": "This is one small glass. Its step scatters from glass to glass by 0.6 to 1.2 V, depending on the layer, so only the mean of many is a prediction. A state's shares are as the DFT code divides it among the atoms, and another division would give other shares.", "zero_of_the_shifts": "The blank only adds HfO₂ to HfO₂, which should shift nothing, yet its vacuum step lies 0.26 ± 0.05 V from that of the stack with no layer, for an unknown cause. So the zero of these shifts is unsure by about that much, and those from the blank were mostly more negative than the measured ones.", "threshold_shift_of_all_cells_V": {"mean": 0.051, "standard_error": 0.065, "cells": 128, "mean_from_the_stack_with_no_layer": 0.316}, "r2SCAN": {"vacuum_step_hafnia_less_silica_eV": -1.609, "slab_gap_eV": 4.288, "highest_filled_state_shares": {"O": 0.94, "Si": 0.03, "Hf": 0.01, "Be": 0.01, "Sc": 0.01}, "lowest_empty_state_shares": {"O": 0.39, "Si": 0.0, "Hf": 0.56, "Be": 0.0, "Sc": 0.05}, "threshold_shift_V": 1.062, "largest_force_left_eV_per_angstrom": 0.118, "dopants": {"Be": {"effective_coordination_number": 2.9, "oxygen_bond_angstrom": 1.561, "share_of_its_oxygens_on_Si": 0.38, "share_of_its_oxygens_on_Hf": 0.69}, "Sc": {"effective_coordination_number": 4.59, "oxygen_bond_angstrom": 2.067, "share_of_its_oxygens_on_Si": 0.5, "share_of_its_oxygens_on_Hf": 0.7}}, "Si_O_Si_bridges": 40, "oxygens_on_one_Si": 16, "O_O_bonds": 0}, "structure_from_the_learned_potentials": {"cell_angstrom": [10.5, 10.5, 28.0], "elements": "O O Si Si O O O O O Si O O O Si Si Si O O Si O Si O O Si O Si O Si O O O O O O O Si Si O Si O Si Si Si O O O Si Si O Si O O O O Si O O Si O O O O O O Si O O O O O Si O Hf O O O O Hf Hf Hf O O O O O Hf O Hf O Hf O O O O Hf Hf O O Hf O O O Hf Hf Hf O O O O Hf O O Hf O O Hf Hf O O O O O O O O Hf O Hf O O O O Hf O O O Hf Hf O Hf O O Hf O O Be Sc Be O Be O Be O O O Be Sc O Be O O", "tags": "01011100010100111110101100111011011000000010000101000001101110110101001122121222111121212111222212121112122211222112112212211112111212212221121211111111111111111", "positions_angstrom": [[4.548, 9.423, 6.32], [9.869, 3.385, 9.43], [1.286, 8.733, 8.929], [0.201, 2.018, 9.876], [3.538, 1.775, 17.844], [3.822, 0.166, 10.229], [8.358, 1.677, 8.49], [8.595, 7.397, 7.783], [8.01, 4.345, 7.595], [4.674, 6.683, 10.26], [7.079, 8.586, 5.83], [9.633, 0.841, 10.256], [4.397, 6.359, 8.707], [4.321, 5.8, 7.21], [4.215, 9.531, 11.369], [4.962, 10.191, 15.262], [4.808, 6.087, 14.751], [7.445, 4.88, 12.166], [7.547, 6.309, 11.373], [0.946, 1.65, 8.472], [9.354, 7.4, 9.256], [2.76, 8.645, 8.241], [5.987, 1.42, 9.729], [6.87, 3.656, 13.114], [8.089, 6.135, 5.604], [7.242, 4.876, 6.25], [5.749, 9.536, 11.787], [4.368, 1.614, 9.766], [3.167, 9.934, 12.57], [6.336, 0.711, 5.348], [3.912, 8.026, 10.749], [4.208, 5.395, 11.089], [6.229, 2.314, 7.387], [5.56, 7.49, 16.882], [2.647, 4.151, 12.611], [0.662, 1.818, 6.861], [0.393, 9.435, 6.254], [3.767, 2.085, 8.322], [6.037, 2.273, 5.79], [2.039, 2.406, 6.285], [8.977, 3.139, 8.059], [6.831, 1.205, 8.388], [10.045, 9.898, 10.761], [0.237, 0.528, 5.955], [6.647, 10.227, 7.767], [4.456, 2.57, 5.649], [3.451, 2.866, 6.904], [5.606, 7.361, 15.242], [1.895, 8.942, 5.812], [1.834, 3.719, 13.929], [9.952, 2.892, 6.776], [6.951, 3.549, 5.278], [3.434, 4.455, 7.186], [9.718, 8.455, 5.661], [8.378, 7.651, 6.196], [4.096, 2.751, 10.881], [1.235, 1.947, 11.094], [3.227, 8.516, 6.667], [5.189, 3.824, 13.045], [1.337, 2.215, 13.783], [3.342, 10.173, 15.563], [3.613, 6.975, 6.34], [7.666, 7.505, 12.518], [6.273, 6.747, 10.492], [6.135, 9.835, 6.269], [9.066, 8.783, 10.121], [0.512, 7.299, 9.105], [5.187, 8.733, 14.531], [0.296, 9.447, 7.867], [5.799, 5.492, 6.644], [4.038, 4.017, 11.86], [1.117, 9.538, 10.32], [1.408, 0.18, 21.192], [5.243, 8.934, 20.713], [1.257, 7.404, 19.037], [0.04, 0.184, 22.665], [8.299, 8.932, 17.312], [9.245, 1.93, 22.292], [1.408, 7.18, 21.191], [9.245, 8.928, 22.295], [0.706, 4.854, 14.171], [7.047, 3.98, 14.733], [3.276, 9.321, 18.207], [6.852, 2.266, 17.179], [5.288, 7.183, 22.671], [10.487, 5.337, 18.497], [8.1, 0.18, 22.721], [5.23, 5.557, 18.601], [2.52, 1.93, 20.908], [2.305, 3.496, 17.257], [1.43, 3.881, 19.059], [10.27, 10.062, 12.356], [0.041, 7.183, 22.666], [8.1, 3.68, 22.719], [3.992, 8.929, 22.296], [6.657, 7.18, 21.197], [1.273, 5.342, 16.918], [10.493, 5.436, 20.708], [2.018, 0.229, 17.154], [7.768, 1.93, 20.909], [2.914, 3.727, 15.186], [1.071, 0.266, 19.094], [8.091, 3.868, 16.603], [1.408, 3.68, 21.192], [5.178, 8.834, 18.475], [8.099, 7.179, 22.722], [5.288, 0.182, 22.67], [7.769, 5.431, 20.908], [6.238, 0.177, 19.055], [5.351, 1.991, 18.583], [7.771, 8.929, 20.909], [5.289, 3.682, 22.671], [3.992, 5.43, 22.297], [9.272, 3.78, 18.176], [1.165, 1.965, 16.796], [3.993, 1.929, 22.298], [7.77, 0.387, 17.172], [6.572, 7.19, 19.044], [10.494, 8.934, 20.709], [5.242, 5.435, 20.714], [0.64, 9.265, 16.979], [0.04, 3.681, 22.664], [2.848, 3.681, 22.719], [8.823, 0.768, 15.641], [9.141, 0.442, 18.678], [7.804, 6.999, 17.224], [6.066, 3.736, 19.201], [6.657, 0.179, 21.198], [7.734, 9.985, 13.445], [4.241, 4.346, 17.306], [3.936, 7.071, 18.894], [2.848, 0.18, 22.72], [0.584, 6.476, 15.262], [10.493, 1.935, 20.707], [2.521, 8.93, 20.905], [9.286, 7.031, 18.644], [9.244, 5.43, 22.294], [6.656, 3.68, 21.197], [5.242, 1.935, 20.713], [1.552, 0.625, 12.645], [2.042, 7.671, 14.941], [2.847, 7.18, 22.719], [10.109, 8.956, 18.596], [2.52, 5.43, 20.907], [7.326, 2.177, 12.816], [6.968, 9.046, 12.51], [4.891, 4.274, 15.265], [6.905, 0.855, 13.525], [1.113, 10.163, 14.428], [8.245, 7.421, 13.989], [9.65, 7.772, 14.48], [2.265, 9.164, 14.734], [6.763, 5.176, 17.183], [8.774, 6.276, 10.289], [7.236, 7.17, 15.125], [2.668, 7.91, 18.677], [9.602, 9.878, 14.374], [9.225, 5.705, 16.415], [10.318, 1.246, 19.251], [5.613, 0.883, 14.441], [5.72, 10.129, 16.746]]}, "structure_after_r2SCAN": {"cell_angstrom": [10.5, 10.5, 28.0], "elements": "O O Si Si O O O O O Si O O O Si Si Si O O Si O Si O O Si O Si O Si O O O O O O O Si Si O Si O Si Si Si O O O Si Si O Si O O O O Si O O Si O O O O O O Si O O O O O Si O Hf O O O O Hf Hf Hf O O O O O Hf O Hf O Hf O O O O Hf Hf O O Hf O O O Hf Hf Hf O O O O Hf O O Hf O O Hf Hf O O O O O O O O Hf O Hf O O O O Hf O O O Hf Hf O Hf O O Hf O O Be Sc Be O Be O Be O O O Be Sc O Be O O", "tags": "01011100010100111110101100111011011000000010000101000001101110110101001122121222111121212111222212121112122211222112112212211112111212212221121211111111111111111", "positions_angstrom": [[4.548, 9.423, 6.32], [9.869, 3.392, 9.427], [1.286, 8.733, 8.929], [0.202, 2.028, 9.868], [3.518, 1.879, 17.782], [3.843, 0.131, 10.158], [8.358, 1.677, 8.49], [8.595, 7.397, 7.783], [8.01, 4.345, 7.595], [4.683, 6.675, 10.252], [7.079, 8.586, 5.83], [9.635, 0.852, 10.251], [4.397, 6.359, 8.707], [4.321, 5.8, 7.21], [4.224, 9.531, 11.33], [4.938, 10.238, 15.198], [4.812, 6.123, 14.687], [7.445, 4.896, 12.141], [7.553, 6.323, 11.346], [0.946, 1.65, 8.472], [9.359, 7.405, 9.247], [2.76, 8.645, 8.241], [5.991, 1.435, 9.727], [6.876, 3.673, 13.086], [8.089, 6.135, 5.604], [7.242, 4.876, 6.25], [5.761, 9.543, 11.731], [4.37, 1.599, 9.751], [3.184, 9.977, 12.522], [6.336, 0.711, 5.348], [3.911, 8.005, 10.764], [4.249, 5.364, 11.061], [6.229, 2.314, 7.387], [5.525, 7.545, 16.83], [2.653, 4.168, 12.577], [0.662, 1.818, 6.861], [0.393, 9.435, 6.254], [3.767, 2.085, 8.322], [6.037, 2.273, 5.79], [2.039, 2.406, 6.285], [8.977, 3.139, 8.059], [6.831, 1.205, 8.388], [10.049, 9.911, 10.752], [0.237, 0.528, 5.955], [6.647, 10.227, 7.767], [4.456, 2.57, 5.649], [3.451, 2.866, 6.904], [5.581, 7.411, 15.191], [1.895, 8.942, 5.812], [1.825, 3.757, 13.888], [9.952, 2.892, 6.776], [6.951, 3.549, 5.278], [3.434, 4.455, 7.186], [9.718, 8.455, 5.661], [8.378, 7.651, 6.196], [4.082, 2.71, 10.891], [1.241, 1.953, 11.08], [3.227, 8.516, 6.667], [5.195, 3.815, 13.024], [1.326, 2.256, 13.754], [3.326, 10.234, 15.525], [3.613, 6.975, 6.34], [7.678, 7.531, 12.474], [6.281, 6.759, 10.467], [6.135, 9.835, 6.269], [9.075, 8.792, 10.113], [0.512, 7.299, 9.105], [5.144, 8.776, 14.48], [0.296, 9.447, 7.867], [5.799, 5.492, 6.644], [4.045, 3.998, 11.838], [1.115, 9.544, 10.314], [1.376, 0.315, 21.129], [5.211, 9.069, 20.65], [1.241, 7.543, 18.979], [0.007, 0.319, 22.602], [8.295, 9.036, 17.243], [9.213, 2.065, 22.229], [1.375, 7.315, 21.128], [9.213, 9.063, 22.232], [0.698, 4.9, 14.12], [7.044, 4.026, 14.698], [3.256, 9.451, 18.171], [6.837, 2.372, 17.127], [5.256, 7.318, 22.608], [10.469, 5.439, 18.437], [8.068, 0.315, 22.658], [5.216, 5.686, 18.526], [2.488, 2.065, 20.845], [2.297, 3.598, 17.209], [1.424, 4.004, 19.004], [10.272, 10.089, 12.345], [0.008, 7.318, 22.602], [8.067, 3.816, 22.656], [3.96, 9.064, 22.233], [6.624, 7.315, 21.134], [1.261, 5.442, 16.866], [10.46, 5.571, 20.645], [2.0, 0.35, 17.106], [7.736, 2.065, 20.846], [2.904, 3.79, 15.148], [1.041, 0.402, 19.03], [8.089, 3.967, 16.559], [1.375, 3.815, 21.128], [5.154, 8.952, 18.411], [8.067, 7.314, 22.659], [5.256, 0.317, 22.607], [7.736, 5.566, 20.845], [6.202, 0.313, 18.986], [5.331, 2.135, 18.519], [7.738, 9.064, 20.846], [5.256, 3.817, 22.608], [3.96, 5.564, 22.234], [9.264, 3.873, 18.14], [1.136, 2.087, 16.755], [3.961, 2.064, 22.235], [7.746, 0.486, 17.117], [6.556, 7.316, 18.977], [10.461, 9.069, 20.646], [5.21, 5.57, 20.651], [0.625, 9.373, 16.922], [0.007, 3.816, 22.6], [2.815, 3.816, 22.656], [8.798, 0.862, 15.59], [9.107, 0.561, 18.627], [7.796, 7.107, 17.158], [6.062, 3.87, 19.141], [6.625, 0.314, 21.135], [7.72, 9.997, 13.418], [4.256, 4.409, 17.259], [3.909, 7.19, 18.83], [2.816, 0.315, 22.657], [0.57, 6.531, 15.198], [10.46, 2.07, 20.643], [2.489, 9.065, 20.842], [9.273, 7.134, 18.574], [9.212, 5.565, 22.23], [6.624, 3.816, 21.134], [5.209, 2.07, 20.65], [1.561, 0.652, 12.629], [2.04, 7.71, 14.906], [2.815, 7.315, 22.655], [10.091, 9.068, 18.531], [2.488, 5.565, 20.844], [7.352, 2.199, 12.798], [6.987, 9.07, 12.442], [4.895, 4.318, 15.225], [6.903, 0.875, 13.486], [1.107, 10.218, 14.419], [8.231, 7.496, 13.947], [9.635, 7.834, 14.443], [2.23, 9.21, 14.759], [6.765, 5.275, 17.134], [8.782, 6.277, 10.274], [7.215, 7.251, 15.075], [2.654, 8.04, 18.626], [9.591, 9.944, 14.355], [9.216, 5.786, 16.358], [10.285, 1.374, 19.19], [5.591, 0.925, 14.369], [5.71, 10.189, 16.676]]}, "run_times": ["melt and quench of 2 cells with the learned potential PET-MAD, 64 runs (161 atoms): 1,920 to 4,810 s each on 4 vCPUs (AMD EPYC, Intel Xeon).", "r²SCAN relaxation, 128 runs (161 atoms): 111 to 1,269 s each on 16 vCPUs (AMD EPYC, Intel Xeon).", "HSE06 single point, 4 runs (161 atoms): 605 to 812 s each on 16 vCPUs (AMD EPYC, Intel Xeon)."]}